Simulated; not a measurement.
{"formula": "IrGa", "space_group": "Pm-3m", "property": "Seebeck coefficient against doping and temperature", "of": {"carriers": "holes"}, "method": {"name": "Boltzmann equation at a constant relaxation time, on HSE06's bands with spin–orbit coupling, as our own script fitted them to its levels and r²SCAN's", "program": "The DFT code and BoltzTraP2 26.3.1", "known_error": "In our tests on five undoped semimetals at 300 K, it had the wrong sign in two, and missed the measured coefficients by 8 to 79 μV/K, while it gave another, Fe₂VAl, a false gap of about 1 eV. In later tests with the DFT code on ScAs and WSi₂, whose bands overlap by over 1 eV, it had the right signs, and missed their small coefficients by up to 7 μV/K. Our only test on a doped crystal whose bands overlap by over 0.1 eV in r²SCAN was Cu₃SbSe₄, which is really a semiconductor, and there it missed measured coefficients by up to 370 μV/K."}, "notes": ["Each mass is that of one parabolic band with as many holes and the same conductivity or Seebeck coefficient. Those are of the holes alone, and count the undoped crystal's own among them.", "While one sign of carrier conducts, the coefficient depends on how the relaxation time changes with energy, and not on its length. The second set of values has scattering in proportion to the density of states, which in doped crystals missed measurements by more, nearly always falling short, and sometimes had the wrong sign. Among undoped semimetals it had the measured sign in CoSi, NbP, NbAs, TaAs and ScAs, but on r²SCAN's bands not in Fe₂VAl.", "Doping only moves the Fermi level in the static crystal's bands, which is crude at 10²¹ per cm³. Phonon drag and polarons are left out, and whether the crystal can be so doped or so heated isn't calculated.", "The remaining notes are on the crystal's structure and ground state.", "A real form can lie above another if it is made at high pressure or temperature. DFT can also misrank two forms, as r²SCAN puts rutile above anatase, and hcp Co above bcc."], "caution": "Some of these results are doubtful; see the notes after them.", "values": {"seebeck_coefficient_microvolt_per_K": null}, "structure": {"cell": {"a": 3.026}, "sites": [["Ir", "1a", 0, 0, 0], ["Ga", "1b", 0.5, 0.5, 0.5]], "relaxed_in": "r²SCAN", "starting_structure": "a measured one from the Crystallography Open Database"}, "ground_state": {"method": "r²SCAN", "program": "dft", "energy_above_hull_meV_per_atom": 11, "magnetic_order": "none"}, "notes_on_the_results": {"notes": ["The interpolation misses further points by about 19 meV, which is more than our check allows. So the figures are only a guide, and aren't counted as this crystal's values.", "The bands are r²SCAN's, corrected by a fit to HSE06's own levels at 108 k-points. Near the edges the fit misses a point that is left out of it by about 17 meV, on average.", "The bands have an overlap of 0.74 eV, against an overlap of 0.80 eV in r²SCAN with spin–orbit coupling. A narrow gap or an overlap can change much with the method, and these results with it.", "Within 0.3 eV of their top, the valence bands have maxima at a point near k = (0.47, 0.47, 0.3) (6 valleys). Here k is in the reciprocal axes of the conventional cell. Near the valence band's top the fit misses one of HSE06's own levels by 32 meV, so a valley there may be only the fit's, and the holes' masses and coefficients may be well off. Valleys with a barrier of under 15 meV between them count as one.", "BoltzTraP2 interpolated the bands from 773 k-points that symmetry leaves distinct, and misses further points in and around the overlap by about 19 meV.", "If the real crystal has a gap, even HSE06 may leave it too narrow or closed, since the structure was relaxed without one, which can move the bonds that set it.", "The undoped crystal's own electrons and holes change the coefficient by 10 μV/K or more up to 10²¹ per cm³ at 300 K, up to 10²¹ at 600 K and up to 10²¹ at 900 K, and the second set's often at heavier doping and lower temperature too. Those values hang on the overlap, and on giving electrons and holes the same relaxation time.", "The undoped values hang on the overlap, and the coefficient above all on the assumption that electrons and holes have the same relaxation time.", "The highest power factor is sought among the dopings of 10¹⁷ to 10²¹ per cm³ that give the coefficient the carriers' own sign, and leave the Fermi level within 0.5 eV of the overlap. At 600 and 900 K it is still rising at one of those limits. At 300, 600 and 900 K its coefficient is under 100 μV/K in size, so the carriers' own conduction of heat would leave a poor thermoelectric.", "The remaining notes are on the crystal's structure and ground state.", "The crystal lies 11 meV per atom above another structure of this formula, one built by analogy with a form of ZrIr, in space group C2/m."]}, "run_times": {"this_property": ["r²SCAN+SOC single point with band energies, 8 runs (2 atoms, 2,048 k-points): from 7 s (bands at 60 k-points) to 11 s (bands at 105 k-points) on 4 vCPUs (AMD EPYC), summing to 72 s.", "Gaussian-process model of a hybrid's correction to the bands, 5 runs: 2 s each on 4 vCPUs (AMD EPYC), summing to 10 s.", "HSE06+SOC single point with band energies, 4 runs (2 atoms, 7×7×7 k-mesh, light settings): from 19 s (bands at 20 k-points) to 41 s (bands at 28 k-points) on 16 vCPUs, summing to 1.9 min.", "BoltzTraP2, band interpolation and Boltzmann transport (2 atoms, 5 bands, 773 irreducible k-points): 61 s on 4 vCPUs (AMD EPYC).", "BoltzTraP2, band interpolation and search for valleys (2 atoms, 5 bands, 773 irreducible k-points): 56 s on 4 vCPUs (AMD EPYC).", "Together these used 43 vCPU-minutes."]}}